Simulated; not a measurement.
{"formula": "YbFeO3", "space_group": "Pnma", "property": "relaxed structure and ground state", "method": {"name": "PBE0", "program": "dft", "in_general": "The crystal is relaxed with density functional theory in a plane-wave PAW code, using PBE0, a hybrid functional with a quarter of exact exchange, with spin. DFT starts from a learned potential's guess (PET-MAD or PET-OMat) where that lies near the starting structure, and from the starting structure too where the guess goes far. A few collinear magnetic orders are tried wherever a moment survives, and the relaxation keeps the starting symmetry unless such an order lowers it. All this is at 0 K, for perfectly ordered crystals, without zero-point energy, spin–orbit coupling, a Hubbard U or long-range dispersion forces. Here r²SCAN relaxes each crystal first and searches its magnetic orders. PBE0 then relaxes it again on a coarser k-mesh, and its energy is corrected to the usual mesh by the change that r²SCAN shows between the two. In HSE06, where we tested it, that leaves an error of about 2 meV per atom in an insulator, and up to 20 in a metal. Where both functionals give a crystal no moments and a gap of over 0.15 eV, and r²SCAN shows that the coarser mesh displaces its structure, that is corrected in the same way."}, "notes": ["Yb's 4f electrons are in the valence. Functionals often place such levels poorly, and we haven't tested PBE0 on them."], "values": {"volume_Å3_per_atom": 11.01, "density_g_per_cm3": 8.36, "formation_energy_eV_per_atom": -2.596, "band_gap_eV": 4.43, "least_direct_gap_eV": 4.43, "magnetic_order": "antiferromagnetic", "net_spin_moment_μB_per_formula_unit": 0.0, "largest_atomic_spin_moment_μB": 3.98}, "structure": {"cell": {"a": 5.549, "b": 7.587, "c": 5.228}, "sites": [["Yb", "4c", 0.0697, 0.25, 0.4782], ["Fe", "4a", 0, 0, 0], ["O", "4c", 0.4544, 0.25, 0.62], ["O", "8d", 0.1952, 0.562, 0.6923]], "relaxed_in": "PBE0", "starting_structure": "a measured one from the Crystallography Open Database", "before_relaxation": {"space_group": "Pnma", "cell": {"a": 5.557, "b": 7.57, "c": 5.233}, "sites": [["Yb", "4c", 0.0708, 0.25, 0.4806], ["Fe", "4a", 0, 0, 0], ["O", "4c", 0.4537, 0.25, 0.6169], ["O", "8d", 0.1923, 0.5599, 0.6886]]}}, "measured": ["Measured at an unlisted temperature: a = 5.557 Å, b = 7.570 Å and c = 5.233 Å (Marezio et al., Acta Crystallographica B 26, 2008, 1970; COD 2107089). The relaxed volume is the same. In the measured cell, the relaxed fractional coordinates put every atom within 0.03 Å of its measured place."], "notes_on_the_results": {"notes": ["Relaxed YbFeO₃: space group Pnma, 20 atoms in the primitive cell, 11.01 Å³ per atom, 8.36 g/cm³", "Neighbours: Yb has 8 O at 2.20 to 2.71 Å [1 more O at 3.19 Å]. Fe has 6 O (2 at 2.00, 2 at 2.01 and 2 at 2.02 Å) [FeO₆ octahedron]. O1 has 2 Fe at 2.01 Å and 2 Yb at 2.20 and 2.26 Å. O2 has 2 Fe at 2.00 and 2.02 Å (143° apart) and 3 Yb (1 at 2.23, 1 at 2.44 and 1 at 2.71 Å). The shortest Yb–Fe distance is 3.05 Å, Yb–Yb 3.66 Å and Fe–Fe 3.79 Å.", "Formation energy: −2.596 eV per atom, from fcc Yb (space group Fm-3m), ferromagnetic bcc Fe (space group Im-3m) and O₂ molecules.", "Magnetism: undecided, since the lowest states are too close to rank with confidence. One has a net moment of 1.0 μB per formula unit, and the results here are for another, which is antiferromagnetic, with no net moment. That doubt is from r²SCAN's search. Fe spins are opposed in all of the Fe–Fe pairs at 3.79 Å and in all at 3.81 Å. Yb spins are parallel out to 3.66 Å, and opposed in all of the Yb–Yb pairs at 3.88 Å and in none at 3.97 Å. The pairs of Fe spins that O bridges at over 140° are Fe–O–Fe at 3.79 Å (141°) and 3.81 Å (143°), all opposed. The moments within atomic spheres, whose radii are about 0.4 of each atom's shortest bond and so grow with it, are Yb ±0.99, Fe ±3.98 μB. r²SCAN searched the magnetic orders from 38 collinear starts, and its best with opposed spins was then relaxed in PBE0, as were parallel spins. In PBE0 it lies 93 meV per Yb or Fe atom below them. In r²SCAN itself, the best order with opposed spins lies 105 meV per Yb or Fe atom below parallel spins.", "r²SCAN had relaxed the crystal to 10.94 Å³ per atom.", "Band gap (PBE0): 4.43 eV, direct, at the zone-boundary point k = (0, 0.5, 0.5). On this structure r²SCAN's gap is 0.17 eV, and direct, at the zone-boundary point k = (0, 0, 0.5). Here k is in the reciprocal axes of the conventional cell."]}, "run_times": {"this_calculation": ["r²SCAN single point, 7 runs (20 atoms): from 25 s (90 k-points, light settings) to 6.9 min (90 k-points, spin-polarised, light settings) on 4 vCPUs, summing to 20 min.", "r²SCAN single point, 45 runs (spin-polarised): from 44 s to 41 min (both of those: 20 atoms, 90 k-points, light settings) on 16 vCPUs, summing to 5.3 h.", "r²SCAN relaxation, 4 runs (20 atoms, spin-polarised): from 3.1 min (200 k-points, 8 steps) to 37 min (90 k-points, 8 steps) on 16 vCPUs, summing to 59 min.", "r²SCAN single point, with its SCF unconverged (20 atoms, 90 k-points, spin-polarised, light settings): 11 min on 16 vCPUs (Intel Xeon).", "r²SCAN single point, with its SCF unconverged (20 atoms, 54 k-points, spin-polarised): 7.9 min on 4 vCPUs (Intel Xeon).", "r²SCAN relaxation, with its SCF unconverged, 2 runs (20 atoms, 90 k-points, spin-polarised): 2.9 to 4.1 min each on 16 vCPUs.", "PBE0 single point, 5 runs (20 atoms, spin-polarised): from 11 min to 71 min (both of those: 54 k-points) on 16 vCPUs, summing to 2.8 h.", "PBEsol+U single point, 4 runs (20 atoms, spin-polarised): from 43 s (18 k-points) to 69 s (12 k-points) on 4 vCPUs (Intel Xeon), summing to 3.7 min.", "PBEsol+U search for the lowest filling of the orbitals, 2 runs (20 atoms, spin-polarised, light settings): 70 s (12 k-points) and 99 s (18 k-points) on 4 vCPUs (Intel Xeon).", "PBE0 relaxation, 2 runs (20 atoms, 54 k-points, spin-polarised): 69 min (7 steps) and 2.4 h (6 steps) on 16 vCPUs (AMD EPYC).", "r²SCAN single point with band energies, 2 runs (20 atoms, 200 k-points, spin-polarised): 16 min (bands at 182 k-points) and 27 min (bands at 48 k-points) on 16 vCPUs (Intel Xeon).", "PBE0 single point with band energies (20 atoms, 36 k-points, bands at 5 k-points, spin-polarised): 26 min on 16 vCPUs (Intel Xeon).", "Together these used 226 vCPU-hours."]}}